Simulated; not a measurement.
{"formula": "Pd5Pt6Sb", "space_group": "Immm", "property": "Bader charges", "method": {"name": "r²SCAN, with Bader's analysis of the density", "program": "our DFT code", "known_error": "In our tests on over 100 crystals, our DFT code's and VASP's mean charges of an element differed by 0.01 e in the median, and by about 0.3 e at most, in perchlorates, where our DFT code's match a calculation with all the electrons."}, "notes": ["Sites are numbered by element in the order of the structure's list, and are given only where an element's atoms differ by 0.05 e or more.", "A Bader charge is not an oxidation state: in a salt it's usually smaller, and in an alloy it also counts how the atoms share the space.", "Our own script averages the atoms' charges, and gives any maximum of the density on a bond between two like atoms of a non-metal or metalloid to those atoms.", "Electrons between the atoms, as in an electride, count as an atom's unless the density has a maximum there.", "The values leave out spin–orbit coupling."], "structure": {"cell": {"a": 3.982, "b": 7.982, "c": 11.681}, "sites": [["Pd", "2a", 0, 0, 0], ["Pd", "4i", 0, 0, 0.3339], ["Pd", "4j", 0.5, 0, 0.1668], ["Pt", "4h", 0, 0.2546, 0.5], ["Pt", "8l", 0, 0.2498, 0.1674], ["Sb", "2d", 0.5, 0, 0.5]], "relaxed_in": "r²SCAN", "starting_structure": "a calculated one from the Alexandria database"}, "values": {"mean_charges_e": {"Pd": 0.08, "Pt": -0.24, "Sb": 1.02}, "charges_of_unlike_sites_e": {"Pd1": 0.11, "Pd2": 0.02, "Pd3": 0.12}, "mean_basin_volumes_Å3": {"Pd": 14.2, "Pt": 16.6, "Sb": 14.8}}, "ground_state": {"method": "r²SCAN", "program": "our DFT code", "energy_above_hull_meV_per_atom": 41, "magnetic_order": "none"}, "run_times": {"this_property": ["Our DFT code, r²SCAN single point with Bader charges (12 atoms, 540 k-points): 14 s on 16 vCPUs (AMD EPYC)."]}}